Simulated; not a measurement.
{"formula": "CaZnGe2O6", "space_group": "C2/c", "property": "point defect", "of": {"defect": "Eu on Ca's site"}, "method": {"name": "r²SCAN supercell at one k-point, searched from several starting structures in PBEsol, corrected for its size, and set against HSE06's band edges", "program": "VASP 6.6.1, with our DFT code for the band edges and the permittivity, and pydefect 0.10.1 for the correction", "known_error": "Levels of a 4f shell weren't checked against measurement, but in r²SCAN Eu's lay 1.1 and 2.9 eV nearer the valence band, in two crystals, than an empirical model of spectra puts them; formation energies were 0.5 eV off for Schottky and Frenkel pairs, nearly all in halides, and a like calculation of neutral oxygen vacancies was 0.8 eV off."}, "notes": ["Charges from +3 to −1 were calculated, in a supercell of 80 atoms whose images lie 10.2 Å apart. There, at one mean-value k-point, away from Γ, VASP relaxed 17 defect structures with PBEsol, and then, with r²SCAN, the best at each charge that the defect held. A relaxation stops, often at its first step in the second functional, once it is predicted to gain under 4 meV more in the first or 8 meV in the second, and that gain is counted. One that runs out of steps may have up to 50 meV left. The size correction (after Kumagai and Oba) uses a static permittivity of 9.9 to 10.4 by axis.", "Where Eu has a partly filled d or f shell, its levels are less sure, since r²SCAN misplaces such a shell. Spin–orbit coupling is left out, though it is strong in the f shell of Eu.", "Each charge's spin was set by Hund's rule. Only the nearest neighbours are listed, so longer bonds may be left out. HSE06 often makes so wide a gap too narrow, by a few tenths of an eV or, in the widest, by over 2 eV, so levels may lie further from one edge or both than is given, and one just inside the true gap may be missed. The edges' error also passes into the formation energies of charged states, and of those with a shallow or localised carrier.", "The remaining notes are on the crystal's structure and ground state.", "The gap in r²SCAN is typically 20 to 30% too narrow, by our tests."], "caution": "Some of these results are doubtful; see the notes after them.", "values": {"host_band_gap_eV": 4.5, "stable_charges": [1, 0], "transition_levels": [{"charges": "+1/0", "above_valence_band_eV": 3.0, "below_conduction_band_eV": 1.5}], "formation_energy_with_fermi_level_at_valence_band_top_eV": {"+1": -2.69, "0": 0.31, "-1": 5.12}, "formation_energy_with_fermi_level_in_mid_gap_eV": -0.44, "growth_for_these_energies": {"favours_the_defect": "most", "chemical_potentials_from_elements_at_0_K_eV": {"Eu": -4.18, "Ca": -4.28}, "in_equilibrium_with": ["the phases into which the crystal would decompose, in its place", "elemental Ge", "solid CaGe₂O₅ from the Materials Project", "solid CaGeO₃ from the Materials Project", "solid Eu₃GeO₆ (structure by analogy)"]}, "unpaired_electrons": {"+1": 6, "0": 7}, "capture_of_a_carrier": {"charge_before": 0, "captures": "hole", "zero_phonon_line_eV": 3.0, "relaxation_energy_eV": 0.65, "mean_phonon_energy_meV": 53, "huang_rhys_factor": 12.2, "classical_barrier_to_nonradiative_capture_eV": 2.13, "emission_peak_if_radiative_eV": 2.35, "emission_width_at_300_K_eV": 0.5}}, "structure": {"cell": {"a": 10.173, "b": 8.958, "c": 5.434, "beta": 105.26}, "sites": [["Ca", "4e", 0, 0.1956, 0.25], ["Zn", "4e", 0, 0.5916, 0.25], ["Ge", "8f", 0.2157, 0.0986, 0.7732], ["O", "8f", 0.1085, 0.4076, 0.1343], ["O", "8f", 0.1372, 0.2631, 0.6564], ["O", "8f", 0.1413, 0.0294, 0.0153]], "relaxed_in": "r²SCAN", "starting_structure": "a measured one from the Crystallography Open Database"}, "ground_state": {"method": "r²SCAN", "program": "our DFT code", "energy_above_hull_meV_per_atom": 10, "magnetic_order": "none"}, "notes_on_the_results": {"notes": ["Aligned by the mean electrostatic potential, HSE06's valence-band top lies 0.88 eV below r²SCAN's, and its conduction-band bottom 0.34 eV above r²SCAN's, whose gap is 3.28 eV with the supercell's settings. Unless it is said below, a deep level stays put while those edges move, so its depth changes by that edge's shift.", "No negative state was found to be stable in the gap (though the crossing (0/−1) lies only 0.30 eV inside the conduction band).", "At a charge of +1, with six unpaired electrons and 98% of the atoms' spin on one Eu, it has 8 O at 2.30 to 2.63 Å, where Ca had 8 O at 2.36 to 2.67 Å. At a charge of 0, with seven unpaired electrons and 96% of the atoms' spin on one Eu, it has 8 O at 2.44 to 2.66 Å, where Ca had 8 O at 2.36 to 2.67 Å.", "These energies put the crystal 10 meV per atom above its competing phases of other formulas, which is within the functional's error, so it is taken as level with them, which narrows the chemical potentials' range or fixes them.", "At a charge of 0 the defect can capture a hole from the valence-band top, which frees 3.00 eV. The atoms then move, by 1.4 amu^½ Å in mass-weighted distance, and give 0.65 eV to phonons, so the emission peaks at 2.35 eV. Of that relaxation, 0.34 eV is the correction for the cell's size, mostly for the ions' polarisation beyond it. The motion and its forces are only those within the cell. By the forces that set off that motion, the phonons' mean energy is 53 meV, and so the Huang–Rhys factor is 12. That makes the band 0.44 eV wide at half its height in the cold, and 0.50 eV at 300 K. The two states' parabolas cross 2.1 eV up, which is the classical barrier to capture without light. Any error in HSE06's gap passes into these energies. Stiff modes rule the phonons' mean energy, so the Huang–Rhys factor is a lower bound. This isn't the light of a transition within Eu's own d or f shells, which wasn't calculated. The hole is taken from its band's edge, though by this method it first traps itself in this crystal, by 0.47 eV, which would lower the zero-phonon line by as much. In our tests in GaN, this method's emission peaks were 0.15 to 0.9 eV too low.", "O₂ is taken as no richer than at 1000 K and 1 bar, and all else is at 0 K. With the Fermi level less than 2.69 eV above the valence-band top its energy is below zero, so it would form until it had pushed the Fermi level back."]}, "run_times": {"this_property": ["Our DFT code, r²SCAN single point (20 atoms, 45 k-points): 20 s on 4 vCPUs (Intel Xeon Platinum 8488C).", "Our DFT code, HSE06 single point with band energies (20 atoms, 30 k-points, bands at 1 k-point): 74 s on 16 vCPUs (Intel Xeon).", "Our DFT code, r²SCAN single point with band energies (20 atoms, 90 k-points, bands at 4 k-points): 11 s on 4 vCPUs (AMD EPYC).", "Our DFT code, r²SCAN DFPT Γ-point phonons, permittivity and Born charges with their ground state (20 atoms, 45 k-points, further k-points of its own for the field's response): 44 s on 16 vCPUs (AMD EPYC).", "pydefect, finite-size charge corrections, 20 runs: 2 to 3 s each on 4 vCPUs, summing to 47 s.", "Its runs, timed or not, include those on the perfect crystal, and any on an element, but not those behind its hull of competing phases."]}}